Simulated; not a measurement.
{"formula": "RbNiPaTe3", "space_group": "P2_1/m", "property": "magnetic ground state among collinear orders", "method": {"name": "r²SCAN+rVV10", "program": "dft", "known_error": "On compounds of Ce, Yb and the actinides in our tests, it told rightly whether a magnet has a net moment or is an antiferromagnet in 29 of 41, and gave moments to 30 of 43 that have no magnetic order. Its competing phases and elements may have used any of our builds. Put on one zero, their energies agreed within 0.13 meV per atom in nine of ten, but about one magnetic run in fifty ended in another state."}, "notes": ["The moments are spins alone, and a site's is that within a sphere whose radius is about 0.4 of its atom's shortest bond.", "The values with spin–orbit coupling rest on a further run, with no atom moved and the spins started along c. All the others leave it out.", "The polarisation is averaged over about 0.1 eV.", "Moments that are too large can reverse the polarisation's sign, as they do in iron.", "Few compounds of Pa have been made, so a missing competing phase is likelier than usual.", "A partly filled 5f shell has several states in r²SCAN, and a calculation can end in one that is up to 0.1 eV per atom above the lowest, with another gap and another ranking of the magnetic orders. In our tests, r²SCAN's volumes for metals with moments on uranium, plutonium or americium ran from 6% too small to 15% too large.", "In our tests, without rVV10, r²SCAN made most magnetic metals' net moments too large, a few by over half. A weak moment can be several times too large, and even a large one may not be real."], "caution": "Some of these results are doubtful; see the notes after them.", "structure": {"cell": {"a": 9.888, "b": 4.155, "c": 10.438, "beta": 113.16}, "sites": [["Rb", "2e", 0.2302, 0.25, 0.2679], ["Ni", "2e", 0.1121, 0.25, 0.6428], ["Pa", "2e", 0.7034, 0.25, 0.1685], ["Te", "2e", 0.0968, 0.25, 0.8782], ["Te", "2e", 0.5345, 0.25, 0.8428], ["Te", "2e", 0.825, 0.25, 0.4732]], "relaxed_in": "r²SCAN+rVV10", "starting_structure": "a calculated one from the Alexandria database"}, "values": {"magnetic_order": "ferrimagnetic", "kind_of_order_is_decided_in_this_method": false, "net_moment_μB_per_formula_unit": 0.08, "magnetisation_T": 0.005, "site_moments_μB": {"Ni": -0.22, "Pa": 0.3}, "spin_polarisation_at_fermi_level_percent": 67, "with_spin_orbit": {"sizes_of_spin_moments_μB": {"Ni": 0.11, "Pa": 0.19}, "net_spin_moment_μB_per_formula_unit": 0.11}, "without_it_on_the_same_k_points": {"sizes_of_spin_moments_μB": {"Ni": 0.18, "Pa": 0.31}, "net_spin_moment_μB_per_formula_unit": 0.14}, "list_of_orders": [{"order": "the ground state's order (spins opposed in all of the Ni–Pa pairs at 2.95 Å, none of the Ni–Ni pairs at 3.59 Å, none of the Pa–Pa pairs at 4.66 Å and all of the Ni–Pa pairs at 7.99 Å)", "energy_meV_per_magnetic_atom": 0}, {"order": "spins opposed in all of the Ni–Pa pairs at 2.95 Å, all of the Ni–Ni pairs at 3.59 Å, none of the Pa–Pa pairs at 4.66 Å and none of the Ni–Pa pairs at 7.99 Å", "energy_meV_per_magnetic_atom": 0.1}, {"order": "spins opposed in all of the Ni–Pa pairs at 2.95 Å, all of the Ni–Ni pairs at 3.59 Å, none of the Pa–Pa pairs at 4.66 Å and all of the Ni–Pa pairs at 7.99 Å", "energy_meV_per_magnetic_atom": 0.3}]}, "ground_state": {"method": "r²SCAN+rVV10", "program": "dft", "energy_above_hull_meV_per_atom": 52}, "notes_on_the_results": {"notes": ["Another order lies about as low in the rougher runs, and the net moment is small, so the kind of order isn't decided.", "By their coarse meshes of k-points, the list's energies can be several meV off.", "The moments on protactinium are the spins alone, without the orbital moment, which opposes the spin and is usually as large or larger. The real moments on protactinium, and their order, may be quite different, and in many such metals they vanish.", "Spins are opposed in all of the Ni–Pa pairs at 2.95 Å and in none of the Ni–Ni pairs at 3.59 Å. DFT often gives a metal weak moments that the real one lacks, so this one's may not be real.", "This is the lowest state found from 26 collinear starts. The list's distances and energies, per Ni or Pa atom, are from rougher runs with fewer k-points, on the structure relaxed from parallel spins. Some spins of a parallel start turned over by themselves, so there is no relaxed parallel state to compare with. The list leaves out further states, from +0.3 up.", "It isn't a half-metal: the minority spin has a gap of 0.09 eV, but the Fermi level lies 0.12 eV below it. DFT can miss strong correlation in the 5f bands of protactinium, so the real states at the Fermi level may be quite different.", "Spin–orbit coupling takes the ground state's density of states at the Fermi level from 0.33 to 0.49 per eV per atom."]}}